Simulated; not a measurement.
{"formula": "MgGa6Al2", "space_group": "C2/c", "property": "plasma frequency and Fermi velocity", "method": {"name": "r²SCAN", "program": "The DFT code and BoltzTraP2 26.3.1", "known_error": "In our tests on 28 metals, its plasma frequencies missed the measured ones by 13% in the median and were mostly too high, most of all in the magnets Fe and FeSn, at 1.7 and 2.6 times the measured."}, "notes": ["BoltzTraP2 interpolated the bands from 4704 irreducible k-points. The sums over the Fermi surface are at 300 K, without spin–orbit coupling. The plasma frequency is Drude's, unscreened. All electrons are taken to have one mean free path λ, which isn't calculated. Correlations that make electrons heavier are left out."], "structure": {"cell": {"a": 11.17, "b": 11.769, "c": 5.562, "beta": 116.19}, "sites": [["Mg", "4e", 0, 0.1497, 0.25], ["Ga", "8f", 0.0166, 0.3826, 0.5314], ["Ga", "8f", 0.1234, 0.0997, 0.8623], ["Ga", "8f", 0.2586, 0.2304, 0.2683], ["Al", "8f", 0.2071, 0.4485, 0.359]], "relaxed_in": "r²SCAN", "starting_structure": "a calculated one from the Alexandria database"}, "values": {"plasma_frequency_eV": 5.15, "rms_fermi_velocity_1e5_m_per_s": 8.18, "resistivity_times_mean_free_path_1e-16_ohm_m2": 16.2, "lowest_plasma_frequency_eV": 4.21, "highest_plasma_frequency_eV": 6.34, "resistivity_times_mean_free_path_along_best_axis_1e-16_ohm_m2": 11.4, "resistivity_times_mean_free_path_along_worst_axis_1e-16_ohm_m2": 21.7}, "ground_state": {"method": "r²SCAN", "program": "dft", "energy_above_hull_meV_per_atom": 90, "magnetic_order": "none"}, "notes_on_the_results": {"notes": ["The plasma frequency is 6.34 eV along c, 4.66 along b and 4.21 normal to the bc plane, with a root mean square of 5.15. On their own k-mesh, these sums have 0.28 states per eV and atom at the Fermi level.", "The resistivity times λ is 11.4 × 10⁻¹⁶ Ω m² along c, 19.5 along b and 21.7 normal to the bc plane, with a harmonic mean of 16.2."]}, "run_times": {"this_property": ["r²SCAN single point with band energies, 11 runs (18 atoms, 144 k-points): from 25 s (bands at 73 k-points) to 2.8 min (bands at 1,455 k-points) on 16 vCPUs (Intel Xeon), summing to 18 min.", "BoltzTraP2, band interpolation and Boltzmann transport, 4 runs (18 atoms): from 4 s (9 bands, 73 irreducible k-points) to 17 s (10 bands, 1,455 irreducible k-points) on 4 vCPUs (AMD EPYC), summing to 34 s.", "BoltzTraP2, band interpolation and Boltzmann transport (18 atoms, 10 bands, 4,704 irreducible k-points): 72 s on 32 vCPUs (AMD EPYC).", "Together these used 5.6 vCPU-hours."]}}